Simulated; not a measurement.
{"formula": "Ti2VCo", "space_group": "Fm-3m", "property": "orbital make-up of the electronic states", "method": {"name": "r²SCAN, with Löwdin's projections of the states", "program": "our DFT code", "known_error": "In our tests on 61 crystals, our DFT code and VASP agreed within 0.05 eV on a centre and 1 point on a share nine times in ten, but another choice of orbitals often changes a share by 10 to 60% of itself, and typically moves a centre by 0.1 eV, or by 0.3 for an early metal's d and 0.7 for a metal's p."}, "notes": ["Our DFT code projects the states on free atoms' orbitals, made orthogonal by Löwdin's method, and our own script averages over energy, so counts and shares are approximate.", "A shell's centre is the mean energy of the middle 80% of its filled states, over all its element's atoms, and its marks are the means around their 10% and 90% points. Its count includes its share of the bonds, so a formally empty shell has one too.", "Energies are from the Fermi level, and states are counted down to −12 eV, or −17 for Ti 3d and V 3d. A shell may have gaps between its marks, so its centre is a mean and needn't be a level. Weight in a distant band can pull a mark far out, and the centre too.", "Densities of states are of both spins, and are converged to about 5%, except beside narrow peaks and in dips. Those at the Fermi level are averaged over about 0.1 eV, so beside a steep edge they take in its tail.", "The rest of the states lies in shells that aren't named, such as most elements' outer s, or in no orbital, as between the atoms. Most metals' empty p shells aren't projected on, so their neighbours' counts and shares take in part of that weight.", "The remaining notes are on the crystal's structure and ground state.", "r²SCAN puts the magnetic metals Cr, Fe and Co too low in energy beside many of their compounds, so one that has been made can seem unstable, most of all where that element is among its competing phases.", "r²SCAN can give a metal moments that are too large, or that the real one lacks, and can choose the wrong order."], "caution": "The crystal's structure or ground state is in some doubt; see the notes after the results.", "structure": {"cell": {"a": 6.123}, "sites": [["Ti", "8c", 0.25, 0.25, 0.25], ["V", "4a", 0, 0, 0], ["Co", "4b", 0.5, 0.5, 0.5]], "relaxed_in": "r²SCAN", "starting_structure": "a calculated one from the Alexandria database"}, "values": {"filled_shells": {"Ti 3d": {"electrons_per_atom": 3.0, "centre_eV": -1.79, "lower_mark_eV": -3.4, "upper_mark_eV": -0.3}, "V 3d": {"electrons_per_atom": 4.0, "centre_eV": -1.72, "lower_mark_eV": -3.2, "upper_mark_eV": -0.7}, "Co 3d": {"electrons_per_atom": 7.8, "centre_eV": -2.2, "lower_mark_eV": -3.2, "upper_mark_eV": -1.0}}, "states_at_the_fermi_level_per_eV_per_atom": 0.79, "mean_states_per_eV_per_atom_in_ranges_from_the_fermi_level": {"−1.5 to 0 eV": 1.24, "−0.3 to 0 eV": 0.98, "0 to 0.3 eV": 0.74, "0 to 1.5 eV": 1.13}, "shares_at_the_fermi_level_percent": {"Ti 3d": 57, "V 3d": 18, "Co 3d": 12, "the rest": 13}, "states_at_the_fermi_level_per_eV_per_atom_of_its_element": {"Ti 3d": 0.9, "V 3d": 0.57, "Co 3d": 0.39}}, "ground_state": {"method": "r²SCAN", "program": "our DFT code", "energy_above_hull_meV_per_atom": 54, "magnetic_order": "ferrimagnetic", "kind_of_order_is_decided_in_this_method": false}, "notes_on_the_results": {"notes": ["Within 1.5 eV of the Fermi level the density of states, per eV and atom and averaged over about 0.1 eV, is highest (2.12) at −1.15 eV. It stays above half of that from −1.68 to −0.73 eV, which reaches beyond those 1.5 eV. Within 1.5 eV of the Fermi level it is lowest (0.47) at −0.45 eV.", "The remaining notes are on the crystal's structure and ground state.", "Another structure of this formula, one from Alexandria in space group P4/mmm, lies 47 meV per atom below the crystal.", "The magnetic order is undecided, since the lowest states are too close to rank with confidence."]}, "run_times": {"this_property": ["Our DFT code, r²SCAN single point with density of states (4 atoms, 10×10×10 k-mesh, 19×19×19 k-mesh for the density of states, spin-polarised): 18 s on 4 vCPUs (AMD EPYC)."]}}